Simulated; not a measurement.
{"formula": "Y4Pd2O", "space_group": "P2_1/m", "property": "electric field gradients and quadrupole couplings", "method": {"name": "r²SCAN", "program": "dft", "known_error": "In our tests on 74 crystals, 83 quadrupole couplings of various elements lay typically 10% from the measured ones, and within 25% four times in five, though small ones can be far off."}, "notes": ["The gradients are for atoms at rest. Vzz is the tensor's principal value of largest size. A coupling is the size of eQVzz/h, for the isotope's tabulated quadrupole moment Q (Stone, IAEA, INDC(NDS)-0833, 2021). A site's number counts its element's sites in the structure's order."], "caution": "Some of these results are doubtful; see the notes after them.", "structure": {"cell": {"a": 6.595, "b": 6.946, "c": 7.522, "beta": 106.21}, "sites": [["Y", "2e", 0.059, 0.25, 0.3797], ["Y", "2e", 0.0761, 0.25, 0.9022], ["Y", "4f", 0.4927, 0.0087, 0.2514], ["Pd", "2e", 0.7208, 0.25, 0.0456], ["Pd", "2e", 0.736, 0.25, 0.5663], ["O", "2e", 0.2653, 0.25, 0.1938]], "relaxed_in": "r²SCAN", "starting_structure": "a calculated one from the Alexandria database"}, "values": {"sites": {"Y1": {"Vzz_1e21_V_per_m2": -11.9, "asymmetry": 0.0}, "Y2": {"Vzz_1e21_V_per_m2": -13.2, "asymmetry": 0.18}, "Y3": {"Vzz_1e21_V_per_m2": -6.7, "asymmetry": 0.26}, "Pd1": {"Vzz_1e21_V_per_m2": null}, "Pd2": {"Vzz_1e21_V_per_m2": null}, "O": {"Vzz_1e21_V_per_m2": 0.4, "asymmetry": 0.45, "Vzz_axis": "along b", "isotope": "17O", "quadrupole_coupling_size_MHz": 0.248, "highest_NQR_line_MHz": 0.072}}}, "ground_state": {"method": "r²SCAN", "program": "dft", "energy_above_hull_meV_per_atom": 55, "magnetic_order": "none"}, "notes_on_the_results": {"notes": ["In 10²¹ V/m², Vzz comes out as −10.6 (asymmetry 0.54) at Pd1 and −11.9 (asymmetry 0.57) at Pd2. That isn't given as a value, since it's what is left of large parts that cancel, on which our codes have disagreed.", "By Löwdin's projections, O's p orbital along the axis of Vzz holds 1.65 electrons, and the two across it 1.65 each on average. These counts move charge from anions to cations, so they compare only between sites with like neighbours, and to about 0.03 electron. In our tests an imbalance of under 0.2 electron followed the gradient poorly.", "At Y1, Y2 and Y3, a coarser mesh of k-points may change the gradient by up to a quarter, or by 0.04 × 10²¹ V/m² where it is small."]}, "run_times": {"this_property": ["r²SCAN single point with electric field gradients, 2 runs (14 atoms): 14 s (280 k-points) and 26 s (560 k-points) on 16 vCPUs (AMD EPYC).", "r²SCAN single point (14 atoms, 280 k-points): 25 s on 16 vCPUs (AMD EPYC).", "Together these used 17 vCPU-minutes."]}}